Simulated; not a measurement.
{"formula": "KAl2O2(PO4)", "space_group": "C2/c", "property": "effective masses", "method": {"name": "r²SCAN without spin–orbit coupling or phonons, as the bare bands' conductivity masses, averaged over each edge's carriers at 300 K", "program": "The DFT code and BoltzTraP2 26.3.1", "known_error": "We have no test on bands as narrow as its holes', whose masses depend strongly on the functional, and whose real carriers often hop as small polarons, while in our tests the electrons' masses of 12 semiconductors were 8% off HSE06's."}, "notes": ["A carrier's mass is the harmonic mean over directions.", "The distance to the next band is the least at one k-point, among the states within 0.1 eV of the edge.", "A density-of-states mass gives the effective density of states at 300 K, and can lie under the conductivity mass where a band isn't parabolic.", "Coordinates of k are in the reciprocal axes of the conventional cell.", "The remaining notes are on the crystal's structure and ground state.", "The gap in r²SCAN is typically 20 to 30% too narrow, by our tests."], "values": {"electron_mass_mₑ": 0.49, "electron_masses_by_direction_mₑ": {"at 2° from c": 0.47, "along b": 0.48, "at 2° from the normal to the bc plane": 0.51}, "electron_density_of_states_mass_mₑ": 0.48, "effective_density_of_conduction_states_at_300_K_per_cm3": 8.4e+18, "conduction_bottom_at": "Γ", "distance_to_the_next_conduction_band_eV": 2.24, "hole_mass_mₑ": 7.3, "hole_masses_by_direction_mₑ": {"at 20° from the normal to the ab plane": 4.9, "at 20° from a": 6.5, "along b": 19}, "hole_density_of_states_mass_mₑ": 6.5, "effective_density_of_valence_states_at_300_K_per_cm3": 4.1e+20, "valence_top_at": "zone-boundary point k = (0, 1, 0)", "distance_to_the_next_valence_band_eV": 0.15}, "structure": {"cell": {"a": 8.302, "b": 11.171, "c": 5.852, "beta": 112.33}, "sites": [["K", "4e", 0, 0.1003, 0.25], ["Al", "8f", 0.1238, 0.4231, 0.1424], ["P", "4e", 0, 0.7966, 0.25], ["O", "8f", 0.0668, 0.2786, 0.9852], ["O", "8f", 0.1258, 0.455, 0.4472], ["O", "8f", 0.1428, 0.1186, 0.7385]], "relaxed_in": "r²SCAN", "starting_structure": "a calculated one from the Alexandria database"}, "ground_state": {"method": "r²SCAN", "program": "dft", "energy_above_hull_meV_per_atom": 52, "magnetic_order": "none"}, "run_times": {"this_property": ["r²SCAN single point with band energies, 5 runs (20 atoms, 36 k-points): from 7 s (bands at 72 k-points) to 15 s (bands at 320 k-points) on 16 vCPUs (Intel Xeon), summing to 57 s.", "BoltzTraP2, band interpolation and Boltzmann transport (20 atoms, 3 bands, 518 irreducible k-points): 5 s on 4 vCPUs (Intel Xeon).", "Together these used 16 vCPU-minutes."]}}